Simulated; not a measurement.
{"material": "Ca(111) on TiN(001) (rock salt structure)", "family": "metal films on conducting carbides and nitrides", "design": {"metal": "Ca(111)", "substrate": "TiN(001)"}, "interface": "Ca(111) on TiN(001) (rock salt structure)", "metal_structure": "fcc", "model": "A clean film on a clean face, at 0 K. It is strained to a common cell with at least six of its atoms to a layer, and never to a smaller one or a multiple of that, even where the two lattices match, so it usually meets the face at many different sites. The work of adhesion is the work to part them, or twice the metal's surface energy if that is less. The contact angle follows from it by the Young–Dupré equation.", "method": "r²SCAN+rVV10 with PAW at 450 eV, in the DFT code. The learned potential PET-MAD searched for the face's reconstruction and the film's placing, and DFT relaxed the lowest that it found, with the ceramic's lower half held and the film's outer layers rigid. There is no dipole correction. Each material's crystal and surface energy, and an insulator's band edges, were calculated once beforehand, and aren't among this design's timed runs.", "check_against_measurements": {"summary": "The work of adhesion was compared with published wetting, mostly read at second hand (Samsonov 1980, Xiao 1996, Nicholas 1998, Frage 2002, and others). Nearly all is of liquid drops, whose works were divided by 0.78, the median ratio of the liquids' measured tensions to the calculated surface energies. Only six pairs on these crystals were scored, too few for a verdict. Changes between Ag, Cu, Co and Ni on TiN were 0.89 J/m² off, against 1.68 for predicting none. The one change of substrate was 2.7 J/m² off, against a single doubtful angle for Co on ZrN, so the least change is supported only for a change of metal. On TiN and TiC, Ag, Cu, Co and Sn came out 0.5 to 1.2 J/m² too high. Pairs that reacted in the laboratory or were disputed were left out, though some are allowed here, such as Co on TiC. The angle was not scored, and the height is unchecked. Those six are all on the rock salt structure. Two that were found later, Cu on Mo₂C and Ag on Ti₂SnC, were missed by 0.1 and 0.2 J/m². The second was calculated to wet fully, so its value is just twice silver's surface energy. The other structures are unchecked, as are films of Sb, Bi and compounds.", "properties": {"work of adhesion": {"bar": "missed, with an error in a change of 1.30 J/m² where at most 0.45 was allowed, on 4 independent changes where 8 were needed", "least_change_taken_as_resolved": "1.5 J/m²"}}}, "caution": "Some of these results are doubtful; see the notes after them.", "work_of_adhesion_J_per_m2": 1.12, "work_to_part_J_per_m2": 1.14, "work_to_part_before_sides_relax_J_per_m2": 1.35, "work_to_part_by_PET_MAD_J_per_m2": 0.75, "given_back_as_sides_relax_J_per_m2": {"film": 0.16, "ceramic": 0.04}, "contact_angle_degrees": 0, "metal_surface_energy_J_per_m2": 0.56, "ceramic_surface_energy_mean_of_both_faces_J_per_m2": 1.86, "first_layer_above_highest_ceramic_atom_angstrom": 2.46, "first_layer_to_nearest_ceramic_atom": {"Ca–Ti": {"least_angstrom": 3.02, "mean_angstrom": 3.14, "film_atoms": 8, "film_atoms_near_the_least": 8, "near_means_within_angstrom": 0.35}, "Ca–N": {"least_angstrom": 2.49, "mean_angstrom": 2.58, "film_atoms": 8, "film_atoms_near_the_least": 8, "near_means_within_angstrom": 0.35}}, "in_the_top_angstrom_of_a_cell_of_the_bare_face": "1 N and 1 Ti", "area_angstrom2": 107.1, "film_principal_strains": [0.0501, -0.0434], "angle_as_laid_between_film_shortest_in_plane_bond_and_face_shortest_repeat_degrees": 5.7, "k_mesh": [4, 2, 1], "structure_relaxed_by_PET_MAD": {"cell_angstrom": [[2.988, 5.975, 0.0], [-14.938, 5.975, 0.0], [0.0, 0.0, 29.63]], "elements": ["Ti", "Ti", "Ti", "Ti", "Ti", "Ti", "Ti", "Ti", "Ti", "Ti", "Ti", "Ti", "N", "N", "N", "N", "N", "N", "N", "N", "N", "N", "N", "N", "Ti", "Ti", "Ti", "Ti", "Ti", "Ti", "Ti", "Ti", "Ti", "Ti", "Ti", "Ti", "N", "N", "N", "N", "N", "N", "N", "N", "N", "N", "N", "N", "Ti", "Ti", "Ti", "Ti", "Ti", "Ti", "Ti", "Ti", "Ti", "Ti", "Ti", "Ti", "N", "N", "N", "N", "N", "N", "N", "N", "N", "N", "N", "N", "Ti", "Ti", "Ti", "Ti", "Ti", "Ti", "Ti", "Ti", "Ti", "Ti", "Ti", "Ti", "N", "N", "N", "N", "N", "N", "N", "N", "N", "N", "N", "N", "Ca", "Ca", "Ca", "Ca", "Ca", "Ca", "Ca", "Ca", "Ca", "Ca", "Ca", "Ca", "Ca", "Ca", "Ca", "Ca", "Ca", "Ca", "Ca", "Ca", "Ca", "Ca", "Ca", "Ca", "Ca", "Ca", "Ca", "Ca", "Ca", "Ca", "Ca", "Ca"], "positions_angstrom": [[-10.457, 7.469, 5.66], [-10.457, 10.456, 5.66], [-7.469, 7.469, 5.66], [-10.457, 4.481, 5.66], [-4.482, 4.481, 5.66], [-4.482, 7.469, 5.66], [-7.469, 4.481, 5.66], [-1.494, 4.481, 5.66], [-1.494, 7.469, 5.66], [-13.445, 7.469, 5.66], [1.494, 4.481, 5.66], [-1.494, 1.493, 5.66], [-11.951, 8.963, 5.5], [2.987, 5.975, 5.5], [-8.963, 8.963, 5.5], [-11.951, 5.975, 5.5], [-5.976, 5.975, 5.5], [-5.976, 8.963, 5.5], [-8.963, 5.975, 5.5], [-2.988, 5.975, 5.5], [-5.976, 2.987, 5.5], [-0.0, 2.987, 5.5], [-0.0, 5.975, 5.5], [-2.988, 2.987, 5.5], [-11.95, 5.975, 7.657], [-11.95, 8.963, 7.657], [-8.963, 5.975, 7.657], [-8.963, 8.963, 7.657], [-5.975, 2.988, 7.657], [-5.975, 5.975, 7.657], [-5.975, 8.963, 7.657], [-2.988, 2.988, 7.657], [-2.988, 5.975, 7.657], [0.0, 0.0, 7.657], [-0.0, 2.988, 7.657], [-0.0, 5.975, 7.657], [-10.457, 7.469, 7.657], [-10.457, 10.457, 7.657], [-7.469, 7.469, 7.657], [-10.457, 4.481, 7.657], [-4.482, 4.481, 7.657], [-4.482, 7.469, 7.657], [-7.469, 4.481, 7.657], [-1.494, 4.481, 7.657], [-1.494, 7.469, 7.657], [-13.444, 7.469, 7.657], [1.494, 4.481, 7.657], [-1.494, 1.494, 7.657], [-10.462, 7.469, 9.732], [-10.452, 10.46, 9.728], [-7.482, 7.453, 9.773], [-10.469, 4.466, 9.766], [-4.479, 4.492, 9.794], [-4.482, 7.476, 9.781], [-7.475, 4.458, 9.765], [-1.492, 4.484, 9.791], [-1.489, 7.471, 9.796], [-13.433, 7.493, 9.763], [1.496, 4.504, 9.776], [-1.499, 1.516, 9.758], [-11.946, 8.977, 9.772], [0.011, 0.018, 9.759], [-8.967, 8.952, 9.772], [-11.95, 5.977, 9.754], [-5.982, 5.971, 9.787], [-5.99, 8.95, 9.78], [-8.973, 5.957, 9.769], [-2.983, 5.979, 9.813], [-5.967, 2.987, 9.794], [0.013, 3.0, 9.786], [0.005, 5.981, 9.792], [-2.989, 2.996, 9.797], [-11.952, 5.978, 11.717], [-11.907, 9.003, 11.754], [-8.998, 5.934, 11.742], [-9.011, 8.933, 11.755], [-5.971, 3.002, 11.808], [-6.009, 5.981, 11.778], [-6.028, 8.944, 11.779], [-2.979, 2.992, 11.817], [-2.984, 5.989, 11.833], [3.028, 6.01, 11.719], [0.042, 2.987, 11.785], [0.024, 5.967, 11.806], [-10.468, 7.468, 11.964], [-10.445, 10.466, 11.953], [-7.525, 7.429, 12.002], [-10.502, 4.476, 11.986], [-4.492, 4.516, 12.006], [-4.504, 7.493, 12.02], [-7.498, 4.454, 12.01], [-1.468, 4.46, 12.015], [-1.476, 7.466, 12.016], [-13.401, 7.479, 11.996], [1.55, 4.525, 12.0], [-1.461, 1.507, 11.997], [-1.612, 10.939, 14.508], [-1.331, 7.314, 14.511], [-4.898, 12.941, 14.497], [-4.644, 8.839, 14.526], [-10.038, 13.456, 14.454], [-7.876, 10.522, 14.439], [-13.268, 15.606, 14.536], [-13.069, 11.148, 14.461], [-3.496, 7.07, 17.756], [-0.217, 9.324, 17.811], [-7.144, 8.687, 17.79], [-3.882, 10.88, 17.74], [-10.848, 10.14, 17.422], [-7.57, 12.455, 17.702], [-14.748, 11.569, 17.776], [-11.441, 13.864, 17.76], [-2.288, 9.124, 20.927], [-1.914, 5.389, 20.927], [-6.022, 10.617, 20.927], [-5.649, 6.883, 20.927], [-9.757, 12.111, 20.927], [-9.384, 8.377, 20.927], [-13.492, 13.605, 20.927], [-13.118, 9.87, 20.927], [-1.292, 11.115, 24.13], [-0.919, 7.381, 24.13], [-5.027, 12.609, 24.13], [-4.653, 8.874, 24.13], [-8.761, 14.103, 24.13], [-8.388, 10.368, 24.13], [-12.496, 15.597, 24.13], [-12.122, 11.862, 24.13]]}, "structure_relaxed_by_DFT": {"cell_angstrom": [[2.988, 5.975, 0.0], [-14.938, 5.975, 0.0], [0.0, 0.0, 29.63]], "elements": ["Ti", "Ti", "Ti", "Ti", "Ti", "Ti", "Ti", "Ti", "Ti", "Ti", "Ti", "Ti", "N", "N", "N", "N", "N", "N", "N", "N", "N", "N", "N", "N", "Ti", "Ti", "Ti", "Ti", "Ti", "Ti", "Ti", "Ti", "Ti", "Ti", "Ti", "Ti", "N", "N", "N", "N", "N", "N", "N", "N", "N", "N", "N", "N", "Ti", "Ti", "Ti", "Ti", "Ti", "Ti", "Ti", "Ti", "Ti", "Ti", "Ti", "Ti", "N", "N", "N", "N", "N", "N", "N", "N", "N", "N", "N", "N", "Ti", "Ti", "Ti", "Ti", "Ti", "Ti", "Ti", "Ti", "Ti", "Ti", "Ti", "Ti", "N", "N", "N", "N", "N", "N", "N", "N", "N", "N", "N", "N", "Ca", "Ca", "Ca", "Ca", "Ca", "Ca", "Ca", "Ca", "Ca", "Ca", "Ca", "Ca", "Ca", "Ca", "Ca", "Ca", "Ca", "Ca", "Ca", "Ca", "Ca", "Ca", "Ca", "Ca", "Ca", "Ca", "Ca", "Ca", "Ca", "Ca", "Ca", "Ca"], "positions_angstrom": [[-10.457, 7.469, 5.66], [-10.457, 10.456, 5.66], [-7.469, 7.469, 5.66], [-10.457, 4.481, 5.66], [-4.482, 4.481, 5.66], [-4.482, 7.469, 5.66], [-7.469, 4.481, 5.66], [-1.494, 4.481, 5.66], [-1.494, 7.469, 5.66], [-13.445, 7.469, 5.66], [1.494, 4.481, 5.66], [-1.494, 1.493, 5.66], [-11.951, 8.963, 5.5], [2.987, 5.975, 5.5], [-8.963, 8.963, 5.5], [-11.951, 5.975, 5.5], [-5.976, 5.975, 5.5], [-5.976, 8.963, 5.5], [-8.963, 5.975, 5.5], [-2.988, 5.975, 5.5], [-5.976, 2.987, 5.5], [-0.0, 2.987, 5.5], [-0.0, 5.975, 5.5], [-2.988, 2.987, 5.5], [-11.95, 5.975, 7.657], [-11.95, 8.963, 7.657], [-8.963, 5.975, 7.657], [-8.963, 8.963, 7.657], [-5.975, 2.988, 7.657], [-5.975, 5.975, 7.657], [-5.975, 8.963, 7.657], [-2.988, 2.988, 7.657], [-2.988, 5.975, 7.657], [0.0, 0.0, 7.657], [0.0, 2.988, 7.657], [0.0, 5.975, 7.657], [-10.457, 7.469, 7.657], [-10.457, 10.457, 7.657], [-7.469, 7.469, 7.657], [-10.457, 4.481, 7.657], [-4.482, 4.481, 7.657], [-4.482, 7.469, 7.657], [-7.469, 4.481, 7.657], [-1.494, 4.481, 7.657], [-1.494, 7.469, 7.657], [-13.444, 7.469, 7.657], [1.494, 4.481, 7.657], [-1.494, 1.494, 7.657], [-10.457, 7.459, 9.719], [-10.45, 10.462, 9.712], [-7.479, 7.445, 9.769], [-10.468, 4.461, 9.759], [-4.478, 4.485, 9.792], [-4.483, 7.466, 9.779], [-7.471, 4.461, 9.761], [-1.489, 4.484, 9.791], [-1.489, 7.467, 9.788], [-13.429, 7.492, 9.754], [1.498, 4.503, 9.771], [-1.494, 1.511, 9.752], [-11.941, 8.976, 9.773], [0.011, 0.018, 9.77], [-8.97, 8.949, 9.775], [-11.948, 5.976, 9.77], [-5.979, 5.966, 9.806], [-5.987, 8.947, 9.787], [-8.972, 5.954, 9.78], [-2.986, 5.976, 9.814], [-5.973, 2.983, 9.804], [0.011, 3.0, 9.795], [0.005, 5.982, 9.804], [-2.984, 2.993, 9.811], [-11.952, 5.978, 11.744], [-11.898, 9.009, 11.754], [-9.006, 5.925, 11.76], [-9.014, 8.927, 11.761], [-5.973, 2.99, 11.814], [-6.01, 5.973, 11.814], [-6.038, 8.941, 11.782], [-2.975, 2.993, 11.83], [-2.983, 5.986, 11.83], [3.039, 6.018, 11.738], [0.054, 2.99, 11.795], [0.025, 5.972, 11.815], [-10.469, 7.473, 11.903], [-10.441, 10.456, 11.883], [-7.53, 7.415, 11.97], [-10.508, 4.469, 11.952], [-4.49, 4.509, 11.975], [-4.504, 7.491, 11.99], [-7.504, 4.436, 11.972], [-1.466, 4.457, 11.99], [-1.476, 7.46, 11.973], [-13.393, 7.484, 11.964], [1.556, 4.535, 11.972], [-1.462, 1.513, 11.963], [-1.593, 10.893, 14.473], [-1.356, 7.299, 14.473], [-4.912, 12.926, 14.454], [-4.654, 8.814, 14.462], [-9.924, 13.518, 14.418], [-7.932, 10.493, 14.403], [-13.243, 15.532, 14.52], [-13.032, 11.204, 14.419], [-3.496, 7.082, 17.702], [-0.207, 9.331, 17.766], [-7.122, 8.669, 17.741], [-3.868, 10.872, 17.684], [-10.862, 10.136, 17.42], [-7.55, 12.433, 17.671], [-14.736, 11.592, 17.705], [-11.431, 13.857, 17.712], [-2.294, 9.129, 20.871], [-1.92, 5.394, 20.871], [-6.028, 10.623, 20.871], [-5.655, 6.888, 20.871], [-9.763, 12.117, 20.871], [-9.389, 8.382, 20.871], [-13.497, 13.61, 20.871], [-13.124, 9.876, 20.871], [-1.298, 11.121, 24.074], [-0.924, 7.386, 24.074], [-5.032, 12.614, 24.074], [-4.659, 8.88, 24.074], [-8.767, 14.108, 24.074], [-8.393, 10.374, 24.074], [-12.501, 15.602, 24.074], [-12.128, 11.868, 24.074]]}, "work_of_adhesion_is_capped": "The calculated work to part is larger than the metal's own work of cohesion, so the work of adhesion is the latter. The work to part is the interface's, and a margin of under about 0.1 J/m² doesn't settle which would break first.", "notes_on_the_results": {"warnings": ["The first layer's atoms have moved sideways against one another by 0.6 Å in rms, so that layer has turned or rearranged under the rest of the film, and the results are for that structure. In PET-MAD this placing takes 0.75 J/m² to part, against a median of 0.74 for all 16."]}, "run_times": ["search of a film's placings with PET-MAD (128 atoms): 85 s on 16 vCPUs (AMD EPYC).", "r²SCAN+rVV10 relaxation of a slab, 5 runs (32 to 128 atoms): 22 to 260 s each on 16 vCPUs (AMD EPYC)."]}